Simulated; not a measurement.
{"formula": "FeCrTeO6", "space_group": "P4_2nm", "property": "lattice thermal conductivity", "of": {"temperature_K": 600}, "method": {"name": "the phonons' Boltzmann equation with three-phonon, four-phonon and isotope scattering but none by spins, and wave-like tunnelling between branches, on forces from r²SCAN+U", "program": "The DFT code, phono3py 4.13 and FourPhonon 1.3, with our own scripts for the force constants", "known_error": "In our test of r²SCAN near 300 K on 44 crystals that are bonded in three dimensions, it lay typically 13% above single crystals' measured values and 50% above polycrystals', and one in ten was off by a factor of 2. None of those was a metal or a magnet, or held hydrogen."}, "notes": ["The conductivity is a mean over directions, for the perfect lattice as it is at 0 K, whether or not that survives to this temperature.", "The force constants were fitted to the forces in 78 randomly displaced supercells, with Born charges found by perturbation theory with PBEsol+U, on the crystal as relaxed in that, with a U of 2.8 eV on Cr and 3.5 eV on Fe.", "The forces are those of the ferrimagnetic state that was calculated, at 0 K. Heat that the spins carry is left out, and so is their scattering of phonons. That scattering would lower the lattice's part, above all where the spins are disordered. In our test at 300 K, MnF₂, MnO and MnTe, and NiO and Fe₂O₃ with a U, came out at 0.7 to 1.4 times their measured conductivities, but Cr₂O₃ at 3.4 times.", "The strongest bonds set the cubic forces' share, which says little of a loosely held atom.", "The carriers' medians are weighted by the heat that each mode carries, and that of the free path needn't be the product of the other two. These medians follow whichever modes still carry the heat, so more scattering can raise them.", "Branches are counted from the lowest at each wavevector.", "The phonons' mesh has 405 wavevectors, and a listed mode's share of the heat is that of all its equivalent wavevectors together. The modes nearest Γ also stand for the longer waves that the mesh misses, so their shares, and those of the lowest frequencies, depend on the mesh.", "Tunnelling between branches is in the conductivity, and is left out of the shares of the heat and of the medians.", "The crystal is taken as perfectly ordered, and any mixing of its elements on one kind of site, as in a solid solution, would usually lower the conductivity, and greatly if their masses differ widely.", "An element's sites are numbered in the order in which the structure lists them.", "The heat capacity and the diffusivity too are the vibrations' alone.", "Wavevectors q are in the reciprocal axes of the conventional cell.", "The values leave out spin–orbit coupling.", "The remaining notes are on the crystal's structure and ground state.", "In our tests on oxides, the gap in r²SCAN with a U missed measured ones by 0.5 eV on average, and was about as often too wide as too narrow.", "r²SCAN+U can choose the wrong magnetic order, or give one to a crystal that really has none."], "values": {"conductivity_W_per_m_K": 11, "conductivity_by_axis_W_per_m_K": {"a": 10, "b": 10, "c": 12}, "isotopically_pure_conductivity_W_per_m_K": 11, "conductivity_in_100_nm_grains_W_per_m_K": 7.1, "frequency_below_which_heat_is_carried_in_100_nm_grains_cm-1": {"50%": 112, "90%": 274}, "percent_of_heat_by_the_lowest_three_branches_in_100_nm_grains": 62, "lattice_thermal_diffusivity_mm2_per_s": 3.1, "isochoric_heat_capacity_MJ_per_m3_K": 3.55, "heat_carriers": {"median_free_path_nm": 40, "median_speed_km_per_s": 4.1, "median_lifetime_ps": 7.7, "percent_of_heat_capacity_that_carries_half_the_heat": 0.76}, "frequency_below_which_heat_is_carried_cm-1": {"50%": 87, "90%": 209}, "percent_of_heat_by_frequency_cm-1": {"0 to 50": 19, "50 to 100": 38, "100 to 150": 26, "150 to 200": 7, "200 to 250": 3, "250 to 300": 3, "over 300": 5}, "percent_of_heat_by_branch": {"1": 33, "2": 20, "3": 20, "4": 5, "5": 6, "6": 2, "7 to 54": 13}, "modes_that_carry_the_most_heat": [{"branch": 3, "at": "q = (1/9, 0, 1/5)", "equivalent_wavevectors": 8, "frequency_cm-1": 86, "speed_km_per_s": 7.8, "lifetime_ps": 12, "percent_of_heat": 4.7}, {"branch": 1, "at": "q = (1/9, 0, 0)", "equivalent_wavevectors": 4, "frequency_cm-1": 36, "speed_km_per_s": 4.4, "lifetime_ps": 60, "percent_of_heat": 4.6}, {"branch": 3, "at": "q = (0, 0, 1/5)", "equivalent_wavevectors": 2, "frequency_cm-1": 63, "speed_km_per_s": 8.5, "lifetime_ps": 36, "percent_of_heat": 4.5}, {"branch": 3, "at": "q = (1/9, 0, 0)", "equivalent_wavevectors": 4, "frequency_cm-1": 55, "speed_km_per_s": 6.7, "lifetime_ps": 22, "percent_of_heat": 3.9}, {"branch": 1, "at": "q = (1/9, 0, 1/5)", "equivalent_wavevectors": 8, "frequency_cm-1": 44, "speed_km_per_s": 4.0, "lifetime_ps": 30, "percent_of_heat": 3.1}, {"branch": 1, "at": "q = (1/9, 1/9, 1/5)", "equivalent_wavevectors": 8, "frequency_cm-1": 46, "speed_km_per_s": 3.7, "lifetime_ps": 38, "percent_of_heat": 3.1}, {"branch": 2, "at": "q = (0, 0, 1/5)", "equivalent_wavevectors": 2, "frequency_cm-1": 33, "speed_km_per_s": 4.4, "lifetime_ps": 72, "percent_of_heat": 2.4}, {"branch": 1, "at": "q = (0, 0, 1/5)", "equivalent_wavevectors": 2, "frequency_cm-1": 33, "speed_km_per_s": 4.4, "lifetime_ps": 72, "percent_of_heat": 2.4}], "heat_capacity_weighted_anharmonic_linewidth_percent_of_frequency": 2.0, "cubic_forces_at_classical_thermal_displacements_percent_of_harmonic": 19, "four_phonon_percent_of_heat_carrying_phonons_scattering": 6, "tunnelling_percent_of_conductivity": 5}, "structure": {"cell": {"a": 4.592, "c": 9.066}, "sites": [["Fe", "2a", 0, 0, 0], ["Cr", "2a", 0, 0, 0.3295], ["Te", "2a", 0, 0, 0.6645], ["O", "4c", 0.1942, 0.1942, 0.8248], ["O", "4c", 0.202, 0.202, 0.1652], ["O", "4c", 0.1902, 0.1902, 0.5011]], "relaxed_in": "r²SCAN+U (U = 2.5 eV on Fe and 1 eV on Cr)", "starting_structure": "a calculated one from the Materials Project"}, "ground_state": {"method": "r²SCAN+U", "program": "dft", "energy_above_hull_meV_per_atom": 2, "magnetic_order": "ferrimagnetic"}, "notes_on_the_results": {"notes": ["The conductivity would be 6% higher without four-phonon scattering, and 1% higher in the relaxation-time approximation.", "Our own correction for the longest sound waves, which phono3py's mesh samples poorly, gives 14% of the conductivity.", "The grains' walls are taken to scatter every phonon. The conductivity in grains includes 0.58 W/(m K) of tunnelling, which was calculated again with the walls' scattering added to the modes' widths.", "Tunnelling isn't calculated again for the mean values without four-phonon scattering and with one isotope of each element, but is held at 0.57 W/(m K).", "By the fitted force constants, the lowest optical mode at Γ is 123 cm⁻¹, moving the atoms mostly perpendicular to c, with 100% of its kinetic energy on O (40% on O2 and 30% on O1); and the lowest mode of the waves that double the cell, at Z, is 76 cm⁻¹, moving the atoms mostly perpendicular to c, with 42% of its kinetic energy on Te, 24% on O, 22% on Fe and 13% on Cr. A mode can be low because its atoms are heavy, so these shares needn't show which atom is held most loosely.", "A separate calculation of its harmonic spectrum, by frozen waves, found no imaginary mode at its own wavevectors."]}, "run_times": {"this_property": ["Drawing of randomly displaced supercells: 3 s on 4 vCPUs (AMD EPYC).", "r²SCAN+U single point, 82 runs (spin-polarised): from 19 s (54 atoms, 12 k-points) to 2.1 min (90 atoms, 3×3×3 k-mesh) on 16 vCPUs (AMD EPYC), summing to 53 min.", "PBEsol+U single point, 2 runs (18 atoms, spin-polarised): 13 s (75 k-points) and 24 s (192 k-points) on 4 vCPUs (AMD EPYC).", "PBEsol+U relaxation (18 atoms, 75 k-points, spin-polarised, 6 steps): 23 s on 4 vCPUs (AMD EPYC).", "PBEsol+U single point with band energies (18 atoms, 192 k-points, bands at 60 k-points, spin-polarised): 22 s on 16 vCPUs (AMD EPYC).", "PBEsol+U single point with band energies (18 atoms, 192 k-points, bands at 3 k-points, spin-polarised): 22 s on 4 vCPUs (AMD EPYC).", "PBEsol+U DFPT permittivity and Born charges with their ground state (18 atoms, 128 k-points, further k-points of its own for the field's response, spin-polarised): 44 s on 16 vCPUs (AMD EPYC).", "phono3py and FourPhonon, phonon Boltzmann transport with three-phonon scattering and randomly sampled four-phonon processes, after a fit of force constants to given forces (18 atoms, 405 three-phonon q-points): 2.6 min on 16 vCPUs (Intel Xeon).", "Together these used 15 vCPU-hours."]}}